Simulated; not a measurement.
{"formula": "VZn8", "space_group": "I4/mmm", "property": "plasma frequency and Fermi velocity", "method": {"name": "r²SCAN", "program": "The DFT code and BoltzTraP2 26.3.1", "known_error": "In our tests on 28 metals, its plasma frequencies missed the measured ones by 13% in the median and were mostly too high, most of all in the magnets Fe and FeSn, at 1.7 and 2.6 times the measured."}, "notes": ["BoltzTraP2 interpolated the bands from 1368 irreducible k-points. The sums over the Fermi surface are at 300 K, without spin–orbit coupling. The plasma frequency is Drude's, unscreened. All electrons are taken to have one mean free path λ, which isn't calculated. Correlations that make electrons heavier are left out.", "These are the figures of the magnetic order that is given, and can change much with that order.", "The remaining notes are on the crystal's structure and ground state.", "r²SCAN can give a metal moments that are too large, or that the real one lacks, and can choose the wrong order."], "structure": {"cell": {"a": 8.232, "c": 3.756}, "sites": [["V", "2a", 0, 0, 0], ["Zn", "8h", 0.33, 0.33, 0], ["Zn", "8i", 0.3361, 0, 0]], "relaxed_in": "r²SCAN", "starting_structure": "a calculated one from the Alexandria database"}, "values": {"plasma_frequency_eV": 3.66, "rms_fermi_velocity_1e5_m_per_s": 4.49, "resistivity_times_mean_free_path_1e-16_ohm_m2": 18.8, "lowest_plasma_frequency_eV": 3.39, "highest_plasma_frequency_eV": 4.14, "resistivity_times_mean_free_path_along_best_axis_1e-16_ohm_m2": 15.6, "resistivity_times_mean_free_path_along_worst_axis_1e-16_ohm_m2": 21.0}, "ground_state": {"method": "r²SCAN", "program": "dft", "energy_above_hull_meV_per_atom": 52, "magnetic_order": "antiferromagnetic"}, "notes_on_the_results": {"notes": ["The plasma frequency is 3.39 eV in the ab plane and 4.14 along c, with a root mean square of 3.66. On their own k-mesh, these sums have 0.36 states per eV and atom at the Fermi level.", "The resistivity times λ is 21.0 × 10⁻¹⁶ Ω m² in the ab plane and 15.6 along c, with a harmonic mean of 18.8."]}, "run_times": {"this_property": ["r²SCAN single point with band energies, 10 runs (18 atoms, 350 k-points, spin-polarised): from 17 s (bands at 42 k-points) to 2.8 min (bands at 684 k-points) on 16 vCPUs (AMD EPYC), summing to 12 min.", "BoltzTraP2, band interpolation and Boltzmann transport, 5 runs (18 atoms, 16 bands): from 4 s (42 irreducible k-points) to 25 s (1,368 irreducible k-points) on 4 vCPUs (AMD EPYC), summing to 55 s.", "Together these used 3.2 vCPU-hours."]}}